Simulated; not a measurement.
{"formula": "Ca2IrPtN", "space_group": "P4/mmm", "property": "electric field gradients and quadrupole couplings", "method": {"name": "r²SCAN", "program": "dft", "known_error": "These runs use's own PAW data, which differ from the ground state's."}, "notes": ["The gradients are for atoms at rest. Vzz is the tensor's principal value of largest size. A coupling is the size of eQVzz/h, for the isotope's tabulated quadrupole moment Q (Stone, IAEA, INDC(NDS)-0833, 2021).", "Spin–orbit coupling is left out, which can move the gradients at and beside Ir and Pt. In our tests it moved some heavy elements' by next to nothing, and Bi's in Bi₂Se₃ by over half."], "caution": "Some of these results are doubtful; see the notes after them.", "structure": {"cell": {"a": 5.005, "c": 3.703}, "sites": [["Ca", "2e", 0, 0.5, 0.5], ["Ir", "1a", 0, 0, 0], ["Pt", "1c", 0.5, 0.5, 0], ["N", "1b", 0, 0, 0.5]], "relaxed_in": "r²SCAN", "starting_structure": "a calculated one from the Alexandria database"}, "values": {"sites": {"Ca": {"Vzz_1e21_V_per_m2": -2.55, "asymmetry": 0.59, "isotope": "43Ca", "quadrupole_coupling_size_MHz": 2.51, "highest_NQR_line_MHz": 0.519}, "Ir": {"Vzz_1e21_V_per_m2": -58.4, "asymmetry": 0.0, "Vzz_axis": "along c (towards a neighbouring N)", "isotope": "191Ir", "quadrupole_coupling_size_MHz": 1152, "highest_NQR_line_MHz": 576}, "Pt": {"Vzz_1e21_V_per_m2": null}, "N": {"Vzz_1e21_V_per_m2": -4.32, "asymmetry": 0.0, "isotope": "14N", "quadrupole_coupling_size_MHz": 2.13, "highest_NQR_line_MHz": 1.6}}}, "ground_state": {"method": "r²SCAN", "program": "dft", "energy_above_hull_meV_per_atom": 70, "magnetic_order": "none"}, "notes_on_the_results": {"notes": ["In 10²¹ V/m², Vzz comes out as +8.54 (asymmetry 0.00) at Pt. That isn't given as a value, since it's what is left of large parts that cancel, on which our codes have disagreed.", "By Löwdin's projections in the DFT code, Ir's d orbitals hold 7.74 electrons, and dxy + dx²−y² − (dxz + dyz)/2 − dz² is +0.99, with z along the axis of Vzz. These counts move charge from anions to cations, so they compare only between sites with like neighbours, and to about 0.03 electron. A positive imbalance makes Vzz more positive, but uneven p orbitals, which aren't counted, often outweigh it.", "The gradient at Ir is less sure than the known error says.", "At Ca and N, a coarser mesh of k-points may change the gradient by up to a quarter, or by 0.04 × 10²¹ V/m² where it is small."]}, "run_times": {"this_property": ["r²SCAN single point with electric field gradients (5 atoms, 4,312 k-points): 30 s on 4 vCPUs (Intel Xeon).", "r²SCAN single point with electric field gradients on a coarser k-mesh as a check (5 atoms, 1,944 k-points): 30 s on 4 vCPUs (Intel Xeon).", "r²SCAN single point (5 atoms, 882 k-points): 11 s on 4 vCPUs (AMD EPYC).", "Together these used 4.7 vCPU-minutes."]}}